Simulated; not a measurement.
{"formula": "Ce2SnS5", "space_group": "Pbam", "property": "band gap", "method": {"name": "HSE06, without phonons or spin–orbit coupling", "program": "dft", "known_error": "We have no test on such magnets, and in our tests on 44 magnetic insulators of 3d metals HSE06 missed the measured gap by 0.7 eV on average."}, "notes": ["HSE06 with spin–orbit coupling isn't set up here for magnets.", "Spin–orbit coupling, which is left out, splits a partly filled f shell, and may change this gap markedly.", "The remaining notes are on the crystal's structure and ground state.", "r²SCAN leaves the 4f electron of trivalent Ce at the Fermi level, which can make an insulator a metal. A partly filled 4f shell has several states in r²SCAN, and a calculation can end in one that is up to 0.1 eV per atom above the lowest.", "r²SCAN can give a metal moments that are too large, or that the real one lacks, and can choose the wrong order."], "caution": "The crystal's structure or ground state is in some doubt; see the notes after the results.", "values": {"band_gap_eV": 0.59, "gap_type": null, "least_direct_gap_eV": null, "band_gap_with_spin_orbit_eV": null}, "structure": {"cell": {"a": 7.896, "b": 11.331, "c": 3.975}, "sites": [["Ce", "4g", 0.0644, 0.33, 0], ["Sn", "2b", 0, 0, 0.5], ["S", "2d", 0, 0.5, 0.5], ["S", "4g", 0.1844, 0.0751, 0], ["S", "4h", 0.151, 0.7995, 0.5]], "relaxed_in": "r²SCAN", "starting_structure": "a calculated one from the Materials Project"}, "ground_state": {"method": "r²SCAN", "program": "dft", "energy_above_hull_meV_per_atom": 0, "band_gap_eV": 0.0, "magnetic_order": "ferromagnetic", "kind_of_order_is_decided_in_this_method": false}, "notes_on_the_results": {"notes": ["Whether the gap is direct is left open, since the calculated cell, of 64 atoms, is nearly 4 copies of a smaller one, whose bands it folds together.", "The structure was relaxed as a metal's, since r²SCAN leaves it no gap.", "The remaining notes are on the crystal's structure and ground state.", "The magnetic order is undecided, since no other order was obtained on this structure."]}, "run_times": {"this_property": ["HSE06 single point with band energies, 3 runs (64 atoms, 4 k-points, spin-polarised): from 1.9 h (bands at 3 k-points) to 3.4 h (bands at 4 k-points) on 32 vCPUs (AMD EPYC), summing to 8.4 h.", "PBEsol+U single point, 3 runs (64 atoms, 4 k-points, spin-polarised): 90 s to 19 min each on 16 vCPUs (AMD EPYC), summing to 22 min.", "PBEsol+U search for the lowest filling of the orbitals (64 atoms, 4 k-points, spin-polarised, light settings): 8.2 min on 16 vCPUs (AMD EPYC).", "Together these used 276 vCPU-hours."]}}